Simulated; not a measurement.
{"formula": "RbBi3O4Br2", "space_group": "Amm2", "property": "refractive index and optical absorption", "method": {"name": "r²SCAN by independent particles, moved to HSE06's gap, without excitons, local fields, phonons or spin–orbit coupling", "program": "our DFT code", "known_error": "In our tests on 54 crystals with direct gaps over 1.2 eV, it missed the refractive index measured below the gap by 3% on average, while Abbe numbers were about a quarter too high, and absorption near the edge was often only half the measured."}, "notes": ["If p, d or f levels of Bi form a band edge, spin–orbit coupling mixes them, which can brighten a weak or forbidden transition, though not one that parity forbids, and can shrink the spread between polarisations.", "The onsets share the error of HSE06's gap. In our tests on 56 compounds of Tl, Pb or Bi, HSE06 without spin–orbit coupling missed the measured gap by 0.5 eV on average, and was usually too wide.", "Coordinates of k are in the reciprocal axes of the conventional cell.", "The remaining notes are on the crystal's structure and ground state.", "With spin–orbit coupling a gap in r²SCAN is usually too narrow, so it needn't be nearer the real one than the gap without."], "caution": "Some of these results are doubtful; see the notes after them.", "values": {"refractive_index_at_long_wavelengths": 2.16, "electronic_permittivity": 4.68, "refractive_index_at_589_nm": 2.25, "refractive_index_at_589_nm_by_polarisation": {"along a": 2.3, "along b": 2.31, "along c": 2.14}, "birefringence_at_long_wavelengths": 0.147, "birefringence_at_589_nm": 0.17, "abbe_number": 18, "onset_of_direct_absorption_at_1_per_μm_eV": 3.7, "onset_above_band_gap_eV": 0.4, "onset_of_direct_absorption_at_10_per_μm_eV": 4.15, "direct_absorption_at_589_nm_per_μm": 0, "efficiency_of_an_ideal_solar_cell_0.5_μm_thick_by_direct_absorption_percent": 0.5}, "structure": {"cell": {"a": 5.651, "b": 5.632, "c": 13.735}, "sites": [["Rb", "2a", 0, 0, 0], ["Bi", "2a", 0, 0, 0.2846], ["Bi", "2b", 0.5, 0, 0.442], ["Bi", "2b", 0.5, 0, 0.783], ["O", "8f", 0.2628, 0.2373, 0.3617], ["Br", "2a", 0, 0, 0.6454], ["Br", "2b", 0.5, 0, 0.1319]], "relaxed_in": "r²SCAN", "starting_structure": "a calculated one, made by putting other elements into a structure from the Materials Project or the Crystallography Open Database and relaxing it with the learned potential PET-OMat"}, "ground_state": {"method": "r²SCAN", "program": "our DFT code", "energy_above_hull_meV_per_atom": 19, "magnetic_order": "none"}, "repeats": [{"of": "an absorption spectrum", "report": ["Optical spectrum by independent particles, in VASP with r²SCAN, on the structure that r²SCAN relaxed in our DFT code, without excitons, local fields, phonons or spin–orbit coupling. It takes from our DFT code what the highest bands add to ε₁. VASP's own direct gap at our DFT code's k-point is 3.01 eV, against 3.04 in our DFT code. VASP's spectrum is moved to the first run's gaps in HSE06, which weren't repeated here. VASP's usual k-meshes left some of the spectrum's values unsettled, so they are all from a denser run.", "It gives: Kane energy of the transition across the least direct gap, 0.00 eV; photon energy at which absorption reaches 1 per μm, 3.73 eV; height of the onset of absorption above the band gap, 0.43 eV; absorption coefficient at 589 nm, 0.00 per μm; spread of the onset of absorption between polarisations, 0.23 eV; refractive index at 589 nm, 2.25; birefringence at 589 nm, 0.169; electronic permittivity by independent particles, 4.70; Abbe number, 18.5; long-wave birefringence by independent particles, 0.147; limiting solar efficiency of a film 500 nm thick, 0.4%."]}], "notes_on_the_results": {"notes": ["Every transition is moved up by 0.59 eV, which makes the least direct gap 3.63 eV, as in HSE06. The band gap in HSE06 is 3.30 eV, and without phonons nothing is absorbed between the two.", "The transition across r²SCAN's least direct gap, at the zone-boundary point k = (0, 0, 1), is forbidden or nearly so: its Kane energy 2|p|²/m is under 0.01 eV. The first transition at that point whose mean Kane energy is 1 eV or more lies 0.30 eV higher.", "Some polarisation reaches 1 per μm at 3.66 eV, and at 3.89 eV all of them do, a spread of 0.23 eV. By axis, it is first reached at 3.89 eV along a, 3.74 eV along b and 3.66 eV along c.", "Up to 11 eV, the mean ε₂, smoothed by 0.1 eV, has peaks of 7.0 at 5.9 eV and 3.3 at 10.0 eV.", "Spin–orbit coupling, which is left out, narrows the least direct gap by 0.37 eV, and may move the onsets by as much. A solar cell's efficiency could be far from this one.", "The remaining notes are on the crystal's structure and ground state.", "Without spin–orbit coupling, a wide gap in r²SCAN of an oxide of Bi is typically within about 10% of the measured edge of absorption."]}, "run_times": {"this_property": ["Our DFT code, HSE06 single point with band energies (10 atoms, 48 k-points, bands at 1 k-point): 27 s on 16 vCPUs (Intel Xeon).", "Our DFT code, r²SCAN single point with independent-particle optics (10 atoms, 72 k-points, 88 bands, k·p interpolation between the k-points): 41 s on 4 vCPUs (Intel Xeon).", "Our DFT code, r²SCAN single point with independent-particle optics (10 atoms, 72 k-points, 1 k-point for the optics, 20 empty bands): 17 s on 4 vCPUs (Intel Xeon).", "Together these used 11 vCPU-minutes."]}}